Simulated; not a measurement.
{"material": "amorphous SiO₂/largely crystalline HfO₂ with an oxide layer of 75% Ta and 25% B", "family": "dipole layers between amorphous silica and largely crystalline hafnia", "design": {"dopant": "Ta", "codopant": "B", "share": 25}, "added_cations_1e14_per_cm2": {"B": 1.81, "Ta": 5.44}, "method": "Learned potentials made this structure. NEP89 quenched the two films, and PET-MAD relaxed them, and then, with every mass set to 25 u, melted the middle of the stack at 5000 K, held it at 3200 K for 4.5 ps, cooled it to 1400 K in 9 ps and then to 100 K, and relaxed it. r²SCAN at 500 eV (PAW, Γ point, dipole correction) then relaxed it for up to 12 steps, towards 0.12 eV/Å. Atoms tagged 0 stayed where the potentials put them, and those tagged 2 moved as one body. The undoped stacks' and crystalline oxides' values were calculated beforehand in the DFT code, with the same PAW files. A threshold shift is the vacuum step of a blank, which is the same stack with a layer of HfO₂, less this stack's.", "check_against_measurements": "This method missed its check: for six elements, differences between mean shifts were 0.32 V off, where 0.25 was allowed and predicting no change gives 0.44. That supports a large change's direction, and not its size. The other quantities are unchecked.", "limits": "There is no silicon channel, gate metal or fixed charge, and the layer was put at the interface by hand. The potentials have no explicit long-range electrostatics. PET-MAD's energies favour large dipoles more than r²SCAN's do, so it probably exaggerates differences between layers. The slab's free faces can set its gap. The melt's height is fixed by an assumed volume for each oxide, which the added thickness mostly repeats.", "note": "This is one small glass. Its step scatters from glass to glass by 0.6 to 1.2 V, depending on the layer, so only the mean of many is a prediction. A state's shares are as the DFT code divides it among the atoms, and another division would give other shares.", "zero_of_the_shifts": "The blank only adds HfO₂ to HfO₂, which should shift nothing, yet its vacuum step lies 0.26 ± 0.05 V from that of the stack with no layer, for an unknown cause. So the zero of these shifts is unsure by about that much, and those from the blank were mostly more negative than the measured ones. This layer's mean shift is negative from the blank and positive from the stack with no layer, so the calculation doesn't show which way it moves a threshold.", "threshold_shift_of_all_cells_V": {"mean": -0.189, "standard_error": 0.071, "cells": 127, "mean_from_the_stack_with_no_layer": 0.075}, "r2SCAN": {"vacuum_step_hafnia_less_silica_eV": -1.381, "slab_gap_eV": 3.819, "highest_filled_state_shares": {"O": 0.94, "Si": 0.0, "Hf": 0.05, "Ta": 0.01, "B": 0.0}, "lowest_empty_state_shares": {"O": 0.37, "Si": 0.01, "Hf": 0.11, "Ta": 0.48, "B": 0.02}, "threshold_shift_V": 0.465, "largest_force_left_eV_per_angstrom": 0.093, "dopants": {"B": {"effective_coordination_number": 2.88, "oxygen_bond_angstrom": 1.368, "share_of_its_oxygens_on_Si": 0.17, "share_of_its_oxygens_on_Hf": 0.5}, "Ta": {"effective_coordination_number": 4.54, "oxygen_bond_angstrom": 1.903, "share_of_its_oxygens_on_Si": 0.12, "share_of_its_oxygens_on_Hf": 0.73}}, "Si_O_Si_bridges": 45, "oxygens_on_one_Si": 6, "O_O_bonds": 0}, "structure_from_the_learned_potentials": {"cell_angstrom": [10.5, 10.5, 30.0], "elements": "O O O O O O O O O O Si O O Si O Si O Si Si Si O O Si O Si Si O O O O O O O O O Si Si Si Si O O O O Si Si Si Si O O O O O O Si O Si Si Si O Si Si O O O Si O O O O O O O O O Hf O O Hf O O O O Hf Hf O Hf Hf O O O O O O O Hf Hf Hf O O O Hf O O O O Hf O O O O O Hf Hf O O O O Hf O O O Hf Hf O O Hf Hf O O O Hf O Hf O O Hf Hf O Hf O Hf O O O O O O O Ta O O O Ta O O O Ta Ta B O O Ta B Ta O O O O O O", "tags": "11111101011001100110110011000111111010000000110010101101010001010100000021221212222211112112111112211221111222121222221121212211222221111121221111111111111111111111111111", "positions_angstrom": [[1.793, 5.253, 11.44], [3.39, 7.016, 12.568], [9.105, 10.099, 10.912], [1.088, 0.506, 10.369], [3.118, 2.482, 17.872], [9.76, 5.138, 11.415], [4.453, 9.65, 6.962], [7.089, 0.463, 12.74], [8.537, 1.467, 6.513], [8.233, 7.055, 10.584], [3.328, 5.597, 11.788], [7.376, 3.233, 5.2], [0.946, 4.693, 7.202], [3.603, 2.659, 12.568], [5.531, 0.141, 10.759], [6.876, 3.673, 9.124], [5.668, 2.308, 6.725], [5.522, 0.235, 12.366], [1.533, 2.069, 10.491], [7.638, 4.477, 6.241], [7.566, 4.604, 10.204], [6.968, 2.107, 9.625], [7.037, 1.801, 5.986], [3.736, 7.984, 9.021], [1.447, 3.242, 14.624], [10.247, 10.265, 9.772], [4.227, 7.091, 6.614], [0.634, 2.072, 6.794], [2.06, 8.692, 7.096], [0.396, 2.24, 15.244], [3.93, 4.246, 12.484], [4.137, 5.815, 10.429], [7.771, 8.576, 12.571], [2.542, 2.412, 13.742], [1.622, 0.375, 19.119], [10.15, 5.696, 7.226], [7.088, 7.425, 11.67], [1.544, 3.213, 7.532], [5.978, 0.838, 9.373], [6.539, 0.26, 5.609], [0.088, 8.867, 8.928], [5.784, 6.479, 8.591], [7.687, 3.846, 7.739], [4.573, 2.698, 7.851], [3.901, 8.159, 13.616], [4.857, 7.077, 9.756], [0.469, 8.68, 7.346], [9.09, 5.178, 6.101], [5.784, 7.893, 10.797], [5.279, 3.87, 8.766], [4.677, 9.487, 12.984], [10.352, 9.984, 6.57], [3.026, 2.105, 11.162], [8.433, 10.045, 12.413], [9.738, 0.863, 8.701], [0.547, 4.406, 12.024], [5.798, 6.813, 6.984], [8.833, 5.628, 10.185], [4.536, 1.378, 8.807], [9.944, 0.983, 7.1], [3.575, 8.362, 7.432], [6.579, 6.29, 12.669], [6.461, 5.6, 6.155], [2.544, 8.75, 14.318], [6.073, 9.755, 6.825], [4.938, 1.722, 12.978], [9.519, 5.755, 8.719], [6.605, 8.215, 6.673], [3.15, 3.108, 7.191], [6.627, 10.364, 8.241], [1.504, 2.949, 9.119], [10.481, 7.232, 6.829], [4.682, 1.355, 22.982], [9.676, 3.33, 17.994], [1.179, 8.076, 24.372], [1.177, 9.33, 22.789], [7.984, 2.144, 15.006], [6.428, 5.492, 23.271], [10.165, 8.091, 21.039], [1.182, 6.605, 22.984], [6.428, 4.117, 24.742], [8.175, 9.332, 22.789], [9.929, 5.494, 23.272], [4.681, 2.825, 24.373], [3.108, 6.28, 17.278], [1.174, 4.088, 20.71], [6.515, 3.129, 18.563], [9.654, 0.054, 20.571], [8.178, 6.608, 22.982], [9.528, 10.471, 13.481], [7.437, 1.368, 18.264], [1.182, 4.079, 22.792], [5.324, 7.543, 19.512], [8.815, 7.254, 17.047], [6.992, 7.127, 18.178], [1.171, 9.205, 20.517], [6.631, 10.198, 17.258], [2.931, 1.677, 24.799], [2.928, 4.118, 24.75], [0.708, 9.765, 15.525], [9.496, 0.745, 15.319], [9.924, 1.679, 24.799], [2.931, 6.929, 24.8], [0.202, 2.498, 20.381], [6.42, 6.07, 16.445], [4.434, 4.244, 20.691], [1.25, 4.47, 18.487], [6.428, 9.369, 24.747], [8.179, 1.36, 22.973], [4.679, 6.607, 22.98], [2.87, 2.898, 20.691], [9.926, 0.242, 23.272], [3.443, 1.334, 19.493], [6.428, 6.926, 24.799], [9.929, 6.928, 24.798], [4.685, 9.332, 22.787], [4.676, 4.08, 22.791], [2.928, 0.243, 23.272], [2.864, 8.262, 19.858], [5.909, 3.137, 16.686], [1.178, 1.355, 22.989], [4.748, 9.168, 20.652], [4.68, 8.076, 24.371], [7.99, 6.913, 20.082], [2.929, 9.37, 24.741], [8.179, 2.826, 24.368], [8.374, 8.914, 20.641], [3.076, 10.498, 21.167], [8.179, 4.084, 22.786], [6.434, 1.676, 24.796], [8.178, 8.077, 24.373], [9.927, 4.12, 24.743], [6.431, 0.24, 23.271], [7.36, 5.028, 18.694], [2.399, 4.048, 15.718], [9.384, 1.646, 19.199], [3.839, 7.953, 18.014], [9.932, 5.19, 21.086], [1.179, 2.828, 24.376], [10.087, 0.721, 17.435], [2.93, 5.49, 23.276], [9.924, 9.37, 24.744], [6.299, 5.131, 21.198], [2.854, 5.389, 21.138], [5.644, 8.419, 17.146], [8.082, 10.019, 16.018], [8.056, 3.111, 20.072], [0.546, 2.863, 11.51], [6.298, 5.944, 14.6], [0.486, 8.598, 18.537], [0.682, 4.361, 13.654], [6.525, 9.954, 21.156], [1.085, 9.951, 17.522], [8.309, 6.008, 14.573], [10.473, 5.029, 16.562], [5.578, 0.714, 15.731], [9.685, 6.481, 15.691], [8.085, 5.004, 20.518], [0.058, 4.226, 17.677], [2.828, 9.381, 17.082], [0.537, 7.531, 14.841], [2.968, 4.366, 17.497], [1.298, 8.69, 14.853], [6.179, 2.332, 15.048], [5.795, 4.171, 14.348], [7.656, 9.07, 18.726], [4.537, 4.586, 18.671], [4.914, 7.33, 14.567], [4.722, 10.318, 18.986], [5.242, 2.454, 19.943]]}, "structure_after_r2SCAN": {"cell_angstrom": [10.5, 10.5, 30.0], "elements": "O O O O O O O O O O Si O O Si O Si O Si Si Si O O Si O Si Si O O O O O O O O O Si Si Si Si O O O O Si Si Si Si O O O O O O Si O Si Si Si O Si Si O O O Si O O O O O O O O O Hf O O Hf O O O O Hf Hf O Hf Hf O O O O O O O Hf Hf Hf O O O Hf O O O O Hf O O O O O Hf Hf O O O O Hf O O O Hf Hf O O Hf Hf O O O Hf O Hf O O Hf Hf O Hf O Hf O O O O O O O Ta O O O Ta O O O Ta Ta B O O Ta B Ta O O O O O O", "tags": "11111101011001100110110011000111111010000000110010101101010001010100000021221212222211112112111112211221111222121222221121212211222221111121221111111111111111111111111111", "positions_angstrom": [[1.833, 5.238, 11.444], [3.458, 6.981, 12.574], [9.123, 10.113, 10.905], [1.108, 0.503, 10.356], [3.354, 2.421, 17.829], [9.792, 5.13, 11.418], [4.453, 9.65, 6.962], [7.142, 0.482, 12.74], [8.537, 1.467, 6.513], [8.279, 7.064, 10.568], [3.372, 5.574, 11.783], [7.376, 3.233, 5.2], [0.946, 4.693, 7.202], [3.654, 2.634, 12.529], [5.574, 0.12, 10.757], [6.876, 3.673, 9.124], [5.668, 2.308, 6.725], [5.578, 0.213, 12.363], [1.554, 2.064, 10.485], [7.638, 4.477, 6.241], [7.582, 4.602, 10.202], [6.966, 2.109, 9.623], [7.037, 1.801, 5.986], [3.736, 7.984, 9.021], [1.554, 3.237, 14.614], [10.261, 10.269, 9.766], [4.227, 7.091, 6.614], [0.634, 2.072, 6.794], [2.06, 8.692, 7.096], [0.52, 2.249, 15.279], [3.989, 4.219, 12.461], [4.155, 5.81, 10.415], [7.801, 8.593, 12.559], [2.59, 2.382, 13.696], [1.841, 0.329, 19.064], [10.15, 5.696, 7.226], [7.135, 7.435, 11.651], [1.544, 3.213, 7.532], [5.978, 0.838, 9.373], [6.539, 0.26, 5.609], [0.088, 8.867, 8.928], [5.784, 6.479, 8.591], [7.687, 3.846, 7.739], [4.573, 2.698, 7.851], [4.006, 8.116, 13.611], [4.865, 7.082, 9.756], [0.469, 8.68, 7.346], [9.09, 5.178, 6.101], [5.811, 7.88, 10.795], [5.279, 3.87, 8.766], [4.778, 9.444, 12.979], [10.352, 9.984, 6.57], [3.059, 2.098, 11.125], [8.484, 10.054, 12.414], [9.738, 0.863, 8.701], [0.584, 4.399, 12.028], [5.798, 6.813, 6.984], [8.854, 5.62, 10.193], [4.536, 1.378, 8.807], [9.944, 0.983, 7.1], [3.575, 8.362, 7.432], [6.677, 6.273, 12.642], [6.461, 5.6, 6.155], [2.661, 8.731, 14.299], [6.073, 9.755, 6.825], [4.977, 1.694, 12.938], [9.519, 5.755, 8.719], [6.605, 8.215, 6.673], [3.15, 3.108, 7.191], [6.627, 10.364, 8.241], [1.504, 2.949, 9.119], [10.481, 7.232, 6.829], [4.893, 1.273, 22.946], [9.89, 3.311, 17.977], [1.39, 7.994, 24.336], [1.388, 9.248, 22.752], [8.125, 2.128, 14.995], [6.639, 5.41, 23.235], [10.37, 8.054, 21.003], [1.393, 6.522, 22.948], [6.639, 4.035, 24.706], [8.386, 9.25, 22.753], [10.14, 5.411, 23.236], [4.892, 2.742, 24.337], [3.358, 6.208, 17.263], [1.383, 4.011, 20.665], [6.676, 3.129, 18.486], [9.851, 0.008, 20.509], [8.39, 6.525, 22.945], [9.602, 10.474, 13.46], [7.593, 1.357, 18.186], [1.393, 3.997, 22.756], [5.514, 7.494, 19.466], [8.984, 7.209, 16.992], [7.179, 7.095, 18.14], [1.371, 9.164, 20.47], [6.803, 10.17, 17.221], [3.142, 1.595, 24.763], [3.14, 4.036, 24.714], [0.838, 9.752, 15.487], [9.638, 0.728, 15.31], [10.135, 1.596, 24.763], [3.142, 6.846, 24.763], [0.395, 2.436, 20.338], [6.577, 6.018, 16.412], [4.646, 4.153, 20.67], [1.498, 4.389, 18.432], [6.64, 9.286, 24.711], [8.39, 1.278, 22.937], [4.89, 6.525, 22.944], [3.068, 2.819, 20.667], [10.138, 0.16, 23.236], [3.657, 1.277, 19.454], [6.639, 6.844, 24.762], [10.14, 6.846, 24.762], [4.896, 9.249, 22.751], [4.887, 3.998, 22.754], [3.14, 0.16, 23.236], [3.052, 8.204, 19.819], [6.004, 3.098, 16.625], [1.389, 1.273, 22.952], [4.948, 9.101, 20.616], [4.892, 7.994, 24.335], [8.178, 6.878, 20.049], [3.14, 9.287, 24.704], [8.39, 2.744, 24.332], [8.581, 8.873, 20.588], [3.286, 10.433, 21.127], [8.39, 4.002, 22.75], [6.645, 1.593, 24.76], [8.389, 7.995, 24.337], [10.138, 4.038, 24.707], [6.642, 0.158, 23.235], [7.592, 4.999, 18.63], [2.568, 4.014, 15.671], [9.544, 1.627, 19.154], [4.025, 7.92, 17.97], [10.136, 5.114, 21.04], [1.39, 2.746, 24.34], [10.251, 0.687, 17.421], [3.141, 5.408, 23.24], [10.135, 9.287, 24.708], [6.505, 5.063, 21.155], [3.074, 5.307, 21.101], [5.832, 8.374, 17.105], [8.253, 9.978, 15.985], [8.228, 3.074, 20.012], [0.583, 2.854, 11.522], [6.428, 5.902, 14.568], [0.647, 8.564, 18.495], [0.755, 4.353, 13.662], [6.725, 9.89, 21.113], [1.253, 9.915, 17.484], [8.441, 5.953, 14.536], [10.686, 5.013, 16.542], [5.75, 0.665, 15.673], [9.834, 6.419, 15.642], [8.288, 4.963, 20.462], [0.286, 4.193, 17.639], [2.98, 9.307, 17.024], [0.655, 7.512, 14.802], [3.211, 4.3, 17.438], [1.412, 8.666, 14.823], [6.32, 2.286, 14.989], [5.924, 4.135, 14.295], [7.85, 9.038, 18.673], [4.773, 4.514, 18.651], [5.018, 7.278, 14.556], [4.91, 10.236, 18.937], [5.448, 2.38, 19.891]]}, "run_times": ["melt and quench of 2 cells with the learned potential PET-MAD, 64 runs (170 atoms): 2,229 to 7,857 s each on 4 vCPUs (AMD EPYC, Intel Xeon).", "r²SCAN relaxation, 128 runs (170 atoms): 117 to 1,176 s each on 16 vCPUs (AMD EPYC, Intel Xeon).", "HSE06 single point, 4 runs (170 atoms): 427 to 1,407 s each on 16 vCPUs (AMD EPYC, Intel Xeon)."]}